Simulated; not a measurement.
{"formula": "NaMnHfS3", "space_group": "P2_1/m", "property": "relaxed structure and formation energy", "method": {"name": "r²SCAN", "program": "dft", "known_error": "On magnetic metals in our tests, it missed measured formation enthalpies by 0.08 eV per atom and volumes by 2% on average. Its competing phases and elements may have used any of our builds. Put on one zero, their energies agreed within 0.13 meV per atom in nine of ten, but about one magnetic run in fifty ended in another state."}, "notes": ["The values with spin–orbit coupling rest on a further run, with no atom moved and the spins started along c. All the others leave it out.", "The hull is built from a list of measured and predicted phases of these elements, in the same method. Most of those were relaxed by a learned potential and then loosely by DFT, which in a few left the potential's cell as it was.", "In our tests the cohesive energies of 22 transition metals missed by 0.4 eV per atom on average, and a compound carries its elements' errors in proportion.", "The states at the Fermi level are averaged over about 0.1 eV.", "A label such as S1 counts that element's sites, in the structure's order.", "Our list of phases has no other structure of this formula, so none was compared.", "Without a U, r²SCAN can turn an insulating sulfide or selenide with moments into a metal, as r²SCAN did GaV₄S₈ in our tests, though most such metals had no gap in HSE06 either.", "r²SCAN can give a metal moments that are too large, or that the real one lacks, and can choose the wrong order."], "structure": {"cell": {"a": 7.855, "b": 3.746, "c": 8.872, "beta": 107.3}, "sites": [["Na", "2e", 0.1948, 0.25, 0.2202], ["Mn", "2e", 0.082, 0.25, 0.6061], ["Hf", "2e", 0.6628, 0.25, 0.1436], ["S", "2e", 0.114, 0.25, 0.873], ["S", "2e", 0.5578, 0.25, 0.8422], ["S", "2e", 0.7733, 0.25, 0.4603]], "relaxed_in": "r²SCAN", "before_relaxation": {"source": "a guess, made by putting other elements into a known structure and scaling its cell", "space_group": "P2_1/m", "cell": {"a": 8.342, "b": 3.553, "c": 9.04, "beta": 114}, "sites": [["Na", "2e", 0.2273, 0.25, 0.2495], ["Mn", "2e", 0.0888, 0.25, 0.6021], ["Hf", "2e", 0.689, 0.25, 0.1606], ["S", "2e", 0.1227, 0.25, 0.861], ["S", "2e", 0.5263, 0.25, 0.8563], ["S", "2e", 0.7885, 0.25, 0.4538]]}}, "values": {"formation_energy_eV_per_atom": -1.431, "energy_above_hull_meV_per_atom": 84, "cohesive_energy_eV_per_atom": 4.69, "band_gap_eV": 0.0, "states_at_fermi_level_per_eV_per_atom": 0.18, "unenhanced_sommerfeld_coefficient_mJ_per_K2_per_mol_of_atoms": 0.41, "density_g_per_cm3": 4.7, "volume_Å3_per_atom": 20.77, "magnetic_order": "antiferromagnetic", "kind_of_order_is_decided_in_this_method": true, "net_moment_μB_per_formula_unit": 0.0, "formation_energy_with_spin_orbit_eV_per_atom": -1.429, "band_gap_with_spin_orbit_eV": 0.0, "states_at_fermi_level_with_spin_orbit_per_eV_per_atom": 0.18, "dimensions_of_bonding": 3, "is_polar": false, "nearest_neighbours_Å": {"Mn–S": 2.31, "Hf–S": 2.55, "Na–S": 2.87}, "neighbours": {"Na": "7 S (5 at 2.87 to 2.98 and 2 at 3.34 Å)", "Mn": "4 S (1 at 2.31, 2 at 2.35 and 1 at 2.39 Å), 2 Mn at 2.70 Å and 2 Hf at 3.13 Å [MnS₄ tetrahedron]", "Hf": "6 S at 2.55 to 2.68 Å and 2 Mn at 3.13 Å [HfS₆ octahedron]", "S1": "1 Mn at 2.31 Å, 2 Hf at 2.60 Å and 3 Na (1 at 2.95 and 2 at 2.98 Å)", "S2": "3 Hf (1 at 2.55 and 2 at 2.58 Å) and 2 Na at 2.87 Å", "S3": "3 Mn (2 at 2.35 and 1 at 2.39 Å), 1 Hf at 2.68 Å and 2 Na at 3.34 Å"}, "shortest_distances_of_other_pairs_Å": {"Na–Mn": 3.55, "Hf–Hf": 3.56, "Na–Na": 3.75, "Na–Hf": 3.93}, "lowest_mixture_of_other_formulas": [{"formula": "Na2HfS3", "space_group": "C2/m", "share_of_atoms": 0.5, "formation_energy_eV_per_atom": -1.72, "structure_is_by_analogy": true}, {"formula": "MnS", "space_group": "F-43m", "share_of_atoms": 0.333, "formation_energy_eV_per_atom": -1.12, "structure_is_from": "the Materials Project"}, {"formula": "HfS", "space_group": "P-6m2", "share_of_atoms": 0.167, "formation_energy_eV_per_atom": -1.689, "structure_is_from": "the Materials Project"}], "energy_above_that_mixture_meV_per_atom": 84}, "notes_on_the_results": {"notes": ["DFT reaches this structure both by itself and after a learned potential has taken the relaxation's first steps. No distortion of lower symmetry was looked for, except any that an order of spins or orbitals brings, so the crystal may be unstable against one.", "Through its 7 S, Na shares faces with 2 Na, edges with 2 Na, 3 Mn and 4 Hf, and corners with 3 Mn and 6 Hf. Through its 4 S, Mn shares edges with 3 Na, 2 Mn and 2 Hf, and corners with 3 Na, 2 Mn (Mn–S–Mn 105°) and 1 Hf. Through its 6 S, Hf shares edges with 4 Na, 2 Mn and 4 Hf, and corners with 6 Na and 1 Mn.", "The formation energy is relative to bcc Na, antiferromagnetic δ-Mn (lower in r²SCAN than its usual form), hcp Hf and orthorhombic S₈.", "The MnS in the mixture lies 45 meV per atom below its usual form, which is in space group Fm-3m (COD 9008675).", "It has no gap, as the valence and conduction bands overlap, by at least 0.31 eV.", "With spin–orbit coupling it has no gap, as the valence and conduction bands overlap by at least 0.29 eV. Without it there is none, as they overlap by at least 0.31 eV. The two overlaps come from different k-points, so a change in them needn't all be the coupling's."]}, "run_times": {"relaxation_and_ground_state": ["The learned potential PET-OMat, first guess at the structure, which DFT may not use (12 atoms): 9 s on 4 vCPUs (Intel Xeon).", "r²SCAN single point, 2 runs (12 atoms, 40 k-points, spin-polarised): 23 s each on 4 vCPUs (Intel Xeon).", "r²SCAN single point, 20 runs (spin-polarised): from 10 s (12 atoms, 160 k-points, light settings) to 45 s (24 atoms, 180 k-points) on 16 vCPUs (Intel Xeon), summing to 7.3 min.", "r²SCAN relaxation, 7 runs (spin-polarised): from 12 s (12 atoms, 60 k-points, 2 steps) to 2.0 min (24 atoms, 84 k-points, 7 steps) on 16 vCPUs (Intel Xeon), summing to 7.7 min.", "r²SCAN single point with band energies, 3 runs (24 atoms, 180 k-points, spin-polarised): from 44 s (bands at 30 k-points) to 2.2 min (bands at 157 k-points) on 16 vCPUs (Intel Xeon), summing to 4.1 min.", "r²SCAN single point with density of states (24 atoms, 48 k-points, 384-point k-mesh for the density of states, spin-polarised): 69 s on 16 vCPUs (Intel Xeon).", "r²SCAN+SOC single point with density of states (24 atoms, 48 k-points, 384-point k-mesh for the density of states): 2.7 min on 16 vCPUs (Intel Xeon).", "r²SCAN+SOC single point with band energies (24 atoms, 48 k-points, bands at 14 k-points): 2.6 min on 16 vCPUs (Intel Xeon).", "Together these used 6.9 vCPU-hours."]}}